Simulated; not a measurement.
{"formula": "GaVO3", "space_group": "Cmcm", "property": "magnetic ordering temperature, exchange couplings and magnons", "method": {"name": "r²SCAN linear response, with a classical Monte Carlo", "program": "The DFT code and UppASD 6.0.2"}, "notes": ["These values belong to the calculated collinear order, which may well not be the real one, and another order would have others.", "The spins are turned slightly, with all the electrons free to relax, and the energy is mapped on E = −Σ J e·e over pairs of unit vectors, so a positive J favours parallel spins.", "The response leaves out the U with which the crystal was relaxed.", "The model leaves out anisotropy, which can hold a collinear order against a small gain.", "The Curie–Weiss temperature is much rougher than an ordering temperature, and can have the wrong sign where couplings compete.", "A coupling's neighbours are the number of such pairs that an atom of its first site has, on average.", "With the same couplings, quantum spins S would have mean-field and Curie–Weiss temperatures (S + 1)/S times as large as these classical ones.", "The remaining notes are on the crystal's structure and ground state.", "In our tests on oxides, the gap in r²SCAN with a U missed measured ones by 0.5 eV on average, and was about as often too wide as too narrow.", "r²SCAN+U can choose the wrong magnetic order, or give one to a crystal that really has none."], "caution": "Some of these results are doubtful; see the notes after them.", "structure": {"cell": {"a": 3.088, "b": 12.163, "c": 5.375}, "sites": [["Ga", "4c", 0, 0.0618, 0.25], ["V", "4c", 0, 0.3102, 0.25], ["O", "4c", 0, 0.4791, 0.25], ["O", "8f", 0, 0.169, 0.0056]], "relaxed_in": "r²SCAN+U (U = 1 eV on V)", "starting_structure": "a calculated one from the Alexandria database"}, "values": {"neel_temperature_K": 15, "mean_field_temperature_K": 237, "curie_weiss_temperature_K": -215, "model_keeps_the_order": false, "magnon_bandwidth_meV": null, "mean_spins_with_what_they_induce_μB": {"V": 1.92}, "chief_couplings": [{"pair": "V–V", "distance_Å": 3.09, "neighbours": 2, "spins": "opposed", "J_meV": -30.8}, {"pair": "V–V", "distance_Å": 3.43, "neighbours": 4, "spins": "half opposed", "J_meV": 2.2}, {"pair": "V–V", "distance_Å": 5.34, "neighbours": 2, "spins": "half opposed", "J_meV": -0.44}]}, "ground_state": {"method": "r²SCAN+U", "program": "dft", "energy_above_hull_meV_per_atom": 74, "magnetic_order": "antiferromagnetic"}, "notes_on_the_results": {"notes": ["In this calculation it is an insulator.", "All of one atom's couplings add up to: V +61.3 meV. In such a sum each counts as positive where it favours this order. The model fades them out between 7 and 14 Å, and each sum is of the faded ones, though the chief couplings are given whole. In the model, parallel spins lie 58 meV per spin above this order, with the structure held.", "Cooled in UppASD, the model ends in a spiral or canted state, 0.08 meV per spin below this order. That gain is 0.3% of the cooled state's energy. In that state the V–V pairs at 3.43 Å that are opposed in this order have a mean cosine of −0.10, and the V–V pairs at 3.43 Å that are parallel in this order have a mean cosine of +0.10.", "In a classical Monte Carlo (UppASD) the cooled state orders at 15 K, against 237 K in mean field. That state isn't the collinear order that was calculated, but is nearly level with it and has no net moment either, so its temperatures are taken for the crystal's. In one direction its order has next to no stiffness, since its layers or chains are hardly coupled or since couplings cancel, and a lone layer or chain of such spins never quite orders. So the Monte Carlo's figure is only an estimate: the temperature at which the order spreads across the finite sample that was simulated, or across one of its layers. Whether and where the real crystal orders would depend on its anisotropy and on quantum fluctuations, which are left out.", "The response is on a k-mesh of 120 points, with a smearing of 0.05 eV.", "The remaining notes are on the crystal's structure and ground state.", "The crystal lies 74 meV per atom above another structure of this formula, one from our own calculations in space group C2/c."]}, "run_times": {"this_property": ["r²SCAN single point (20 atoms, 100 k-points, spin-polarised, light settings): 23 s on 16 vCPUs (AMD EPYC).", "r²SCAN single point with exchange couplings (20 atoms, 120 k-points, spin-polarised): 8.0 min on 16 vCPUs (Intel Xeon).", "UppASD, classical Heisenberg Monte Carlo temperature scan with the model's ground state (4 spins and 468 couplings per cell, supercells of some thousands of spins): 6.0 min on 2 vCPUs (AMD EPYC).", "UppASD, classical Heisenberg Monte Carlo temperature scan with the model's ground state, repeated with runs 16 times as long (4 spins and 468 couplings per cell, supercells of some thousands of spins): 24 min on 4 vCPUs (AMD EPYC).", "Together these used 4.0 vCPU-hours."]}}